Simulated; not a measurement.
{"formula": "KGa(SeO3)2", "space_group": "Pnma", "property": "band gap under pressure", "method": {"name": "r²SCAN, from cells of slightly less and more volume with the shape and atoms relaxed, at 0 K", "program": "dft", "known_error": "In our tests of r²SCAN on nine mostly stiff crystals without moments, the gap's dE/d ln V was on average 1.0 eV from the measured one and its dE/dP 7 meV per GPa, though a soft crystal's error per GPa can be many times that."}, "notes": ["The remaining notes are on the crystal's structure and ground state.", "The gap in r²SCAN is typically 20 to 30% too narrow, by our tests."], "caution": "Some of these results are doubtful; see the notes after them.", "values": {"gap_slope_with_pressure_meV_per_GPa": 25.0, "gap_slope_with_log_volume_eV": -0.97, "least_direct_gap_slope_with_log_volume_eV": -0.97, "hydrostatic_bulk_modulus_GPa": 38.7}, "structure": {"cell": {"a": 14.98, "b": 5.343, "c": 7.339}, "sites": [["K", "4c", 0.1111, 0.25, 0.0708], ["Ga", "4c", 0.3722, 0.25, 0.1909], ["Se", "4c", 0.0231, 0.25, 0.6155], ["Se", "4c", 0.2253, 0.25, 0.494], ["O", "4c", 0.3371, 0.25, 0.4488], ["O", "4c", 0.4113, 0.25, 0.93], ["O", "8d", 0.0333, 0.003, 0.7608], ["O", "8d", 0.2208, 0.005, 0.6432]], "relaxed_in": "r²SCAN", "starting_structure": "a measured one from the Crystallography Open Database"}, "ground_state": {"method": "r²SCAN", "program": "dft", "energy_above_hull_meV_per_atom": 0, "band_gap_eV": 4.15, "magnetic_order": "none"}, "notes_on_the_results": {"notes": ["With 2% less and more volume (steps of 0.02 in ln V), and the shape and atoms relaxed, the pressure changes by +0.80 and −0.75 GPa, which is a bulk modulus of 38.7 GPa. Each 1% of volume changes a by 0.29%, b by 0.07% and c by 0.64%.", "The r²SCAN gap changes by +17 meV when squeezed and by −21 meV when stretched, so dE/d ln V is −0.97 eV and dE/dP is 25.0 meV per GPa.", "The gap stays direct, so the least direct gap has nearly the same slope.", "A slope of under 1 eV in the volume is within the method's error, so even its sign is unsure."]}, "run_times": {"this_property": ["r²SCAN relaxation in a fixed cell, 6 runs (40 atoms, 64 k-points): from 40 s (4 steps) to 82 s (6 steps) on 16 vCPUs (Intel Xeon), summing to 6.1 min.", "r²SCAN single point with band energies, 3 runs (40 atoms, bands at 29 k-points): from 14 s (24 k-points) to 20 s (18 k-points) on 16 vCPUs (Intel Xeon), summing to 49 s.", "Together these used 1.8 vCPU-hours."]}}